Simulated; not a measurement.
{"formula": "Hf2GeC", "space_group": "P6_3/mmc", "property": "electric field gradients and quadrupole couplings", "method": {"name": "r²SCAN", "program": "dft", "known_error": "In our tests on 74 crystals, 83 quadrupole couplings of various elements lay typically 10% from the measured ones, and within 25% four times in five, though small ones can be far off."}, "notes": ["The gradients are for atoms at rest. Vzz is the tensor's principal value of largest size. A coupling is the size of eQVzz/h, for the isotope's tabulated quadrupole moment Q (Stone, IAEA, INDC(NDS)-0833, 2021).", "Spin–orbit coupling is left out, which can move the gradients at and beside Hf. In our tests it moved some heavy elements' by next to nothing, and Bi's in Bi₂Se₃ by over half."], "caution": "Some of these results are doubtful; see the notes after them.", "values": {"sites": {"Hf": {"Vzz_1e21_V_per_m2": 3.38, "asymmetry": 0.0, "isotope": "177Hf", "quadrupole_coupling_size_MHz": 276, "highest_NQR_line_MHz": 59.1}, "Ge": {"Vzz_1e21_V_per_m2": -20.1, "asymmetry": 0.0, "Vzz_axis": "along c", "isotope": "73Ge", "quadrupole_coupling_size_MHz": 95.2, "highest_NQR_line_MHz": 15.9}, "C": {"Vzz_1e21_V_per_m2": 0.18, "asymmetry": 0.0}}}, "structure": {"cell": {"a": 3.294, "c": 13.472}, "sites": [["Hf", "4f", "1/3", "2/3", 0.5928], ["Ge", "2c", "1/3", "2/3", 0.25], ["C", "2a", 0, 0, 0]], "relaxed_in": "r²SCAN", "starting_structure": "a calculated one, made by putting other elements into a structure from the Materials Project or the Crystallography Open Database and relaxing it with the learned potential PET-OMat"}, "ground_state": {"method": "r²SCAN", "program": "dft", "energy_above_hull_meV_per_atom": 24, "magnetic_order": "none"}, "notes_on_the_results": {"notes": ["By Löwdin's projections, Ge's p orbital along the axis of Vzz holds 1.22 electrons, and the two across it 0.85 each on average. These counts move charge from anions to cations, so they compare only between sites with like neighbours, and to about 0.03 electron. In our tests such counts followed large changes of a gradient, but not always those of about 10%.", "At Hf and C, a coarser mesh of k-points may change the gradient by up to a quarter, or by 0.04 × 10²¹ V/m² where it is small."]}, "run_times": {"this_property": ["r²SCAN single point with electric field gradients (8 atoms, 3,750 k-points): 12 s on 16 vCPUs (AMD EPYC).", "r²SCAN single point with electric field gradients (8 atoms, 1,805 k-points): 26 s on 4 vCPUs (AMD EPYC).", "r²SCAN single point (8 atoms, 900 k-points): 25 s on 4 vCPUs (AMD EPYC).", "Together these used 6.6 vCPU-minutes."]}}